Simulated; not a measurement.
{"formula": "NaLi2BiBr6", "space_group": "R3", "property": "effective masses", "method": {"name": "r²SCAN+rVV10 without spin–orbit coupling or phonons, as the bare bands' conductivity masses, averaged over each edge's carriers at 300 K", "program": "The DFT code and BoltzTraP2 26.3.1", "known_error": "Without spin–orbit coupling, masses in compounds of Tl, Pb, Bi, Po or At can be far off, and in our tests on two lead chalcogenides were about four times the measured ones or more."}, "notes": ["A carrier's mass is the harmonic mean over directions.", "The distance to the next band is the least at one k-point, among the states within 0.1 eV of the edge.", "Spin–orbit coupling on its heavy atoms can change the masses markedly.", "Coordinates of k are in the reciprocal axes of the conventional cell.", "The remaining notes are on the crystal's structure and ground state.", "Without spin–orbit coupling, the gap in r²SCAN+rVV10 of a compound of Pb, Bi or Po can be far wider than the real one, as it is in PbTe and Bi₂Te₃.", "With spin–orbit coupling a gap in r²SCAN+rVV10 is usually too narrow, so it needn't be nearer the real one than the gap without."], "values": {"electron_mass_mₑ": 1.1, "electron_masses_by_direction_mₑ": {"in the ab plane": 0.86, "along c": 3.1}, "electron_density_of_states_mass_mₑ": 1.2, "effective_density_of_conduction_states_at_300_K_per_cm3": 3.3e+19, "conduction_bottom_at": "zone-boundary point k = (0, 0, 1.5)", "distance_to_the_next_conduction_band_eV": 0.33, "hole_mass_mₑ": 2.1, "hole_masses_by_direction_mₑ": {"in the ab plane": 2.0, "along c": 2.3}, "hole_density_of_states_mass_mₑ": 5.8, "effective_density_of_valence_states_at_300_K_per_cm3": 3.5e+20, "valence_top_at": "near k = (0.28, −0.17, 0.11)", "distance_to_the_next_valence_band_eV": 0.34}, "structure": {"cell": {"a": 7.037, "c": 19.166}, "sites": [["Na", "3a", 0, 0, 0], ["Li", "3a", 0, 0, 0.1938], ["Li", "3a", 0, 0, 0.7034], ["Bi", "3a", 0, 0, 0.51], ["Br", "9b", 0.0321, 0.3422, 0.7717], ["Br", "9b", 0.0422, 0.7039, 0.2717]], "relaxed_in": "r²SCAN+rVV10", "starting_structure": "a calculated one from the Alexandria database"}, "ground_state": {"method": "r²SCAN+rVV10", "program": "dft", "energy_above_hull_meV_per_atom": 13, "magnetic_order": "none"}, "run_times": {"this_property": ["r²SCAN+rVV10 single point with band energies, 2 runs (10 atoms, 50 k-points): 11 s (bands at 1 k-point) and 18 s (bands at 40 k-points) on 4 vCPUs (Intel Xeon).", "r²SCAN+rVV10 single point with band energies, 4 runs (10 atoms, 50 k-points): from 16 s (bands at 282 k-points) to 31 s (bands at 320 k-points) on 16 vCPUs (Intel Xeon), summing to 1.7 min.", "BoltzTraP2, band interpolation and Boltzmann transport (10 atoms, 6 bands, 547 irreducible k-points): 6 s on 4 vCPUs (AMD EPYC).", "Together these used 29 vCPU-minutes."]}}